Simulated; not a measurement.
{"formula": "KAgZrF6", "space_group": "P312", "property": "effective masses", "method": {"name": "r²SCAN without spin–orbit coupling or phonons, as the bare bands' conductivity masses, averaged over each edge's carriers at 300 K", "program": "The DFT code and BoltzTraP2 26.3.1", "known_error": "We have no test on bands as narrow as its holes', whose masses depend strongly on the functional, and whose real carriers often hop as small polarons, while in our tests the electrons' masses of 12 semiconductors were 8% off HSE06's."}, "notes": ["A carrier's mass is the harmonic mean over directions.", "The distance to the next band is the least at one k-point, among the states within 0.1 eV of the edge.", "A density-of-states mass gives the effective density of states at 300 K, and can lie under the conductivity mass where a band isn't parabolic.", "Spin–orbit coupling splits a degenerate valence top, and can make the holes' density-of-states mass lighter.", "Values are capped at 50 mₑ. A heavier mass is only rough, and the interpolation's noise can make it far too light.", "The remaining notes are on the crystal's structure and ground state.", "r²SCAN puts Cu's and Ag's filled d levels too high, so such a compound's gap is typically 1 to 2 eV too narrow, and can close."], "values": {"electron_mass_mₑ": 0.76, "electron_masses_by_direction_mₑ": {"in the ab plane": 0.71, "along c": 0.87}, "electron_density_of_states_mass_mₑ": 0.75, "effective_density_of_conduction_states_at_300_K_per_cm3": 1.6e+19, "conduction_bottom_at": "Γ", "distance_to_the_next_conduction_band_eV": 1.22, "hole_mass_mₑ": "over 50", "hole_masses_by_direction_mₑ": {"in the ab plane": "over 50", "along c": "over 50"}, "hole_density_of_states_mass_mₑ": 43, "effective_density_of_valence_states_at_300_K_per_cm3": 7.1e+21, "valence_top_at": "A", "distance_to_the_next_valence_band_eV": 0.0}, "structure": {"cell": {"a": 6.058, "c": 5.215}, "sites": [["K", "1a", 0, 0, 0], ["Ag", "1d", "1/3", "2/3", 0.5], ["Zr", "1f", "2/3", "1/3", 0.5], ["F", "6l", 0.3923, 0.0544, 0.7163]], "relaxed_in": "r²SCAN", "starting_structure": "a calculated one from the Alexandria database"}, "ground_state": {"method": "r²SCAN", "program": "dft", "energy_above_hull_meV_per_atom": 58, "magnetic_order": "none"}, "notes_on_the_results": {"notes": ["Holes, whose edge lies at A: 71 mₑ in the ab plane and 130 along c, with a harmonic mean of 84. Their density-of-states mass, with all bands and valleys, is 43.0 mₑ. Two bands meet at the edge, to within 5 meV."]}, "run_times": {"this_property": ["r²SCAN single point with band energies, 4 runs (9 atoms, 80 k-points): from 9 s (bands at 1 k-point) to 18 s (bands at 52 k-points) on 4 vCPUs (Intel Xeon), summing to 54 s.", "r²SCAN single point with band energies, 2 runs (9 atoms, 80 k-points, bands at 320 k-points): 17 to 34 s each on 16 vCPUs (Intel Xeon).", "BoltzTraP2, band interpolation and Boltzmann transport (9 atoms, 3 bands, 118 irreducible k-points): 4 s on 4 vCPUs (AMD EPYC).", "Together these used 17 vCPU-minutes."]}}